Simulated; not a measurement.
{"formula": "RhSi3As2", "space_group": "P1", "property": "spin–orbit splittings at the band edges", "method": {"name": "r²SCAN with spin–orbit coupling", "program": "dft", "known_error": "In our tests on 11 semiconductors with no atom heavier than tellurium, r²SCAN's split-off energies were typically 5% under the measured ones (in Carrier and Wei, arXiv:cond-mat/0403409), while its gaps are usually too narrow, and its spin splittings have had only one test against measurement (Sakano et al., arXiv:1205.3005)."}, "notes": ["The bands, and so the gap, were made self-consistent with spin–orbit coupling, with no atom moved.", "Coordinates of k are in the reciprocal axes of the conventional cell."], "structure": {"cell": {"a": 5.244, "b": 5.693, "c": 7.748, "alpha": 95.5, "beta": 92.98, "gamma": 109.57}, "sites": [["Rh", "1a", 0, 0, 0], ["Rh", "1a", 0.1199, 0.2447, 0.3812], ["Si", "1a", 0.1827, 0.7357, 0.8247], ["Si", "1a", 0.3384, 0.0161, 0.2134], ["Si", "1a", 0.4621, 0.2827, 0.6188], ["Si", "1a", 0.7131, 0.6145, 0.0749], ["Si", "1a", 0.7811, 0.2516, 0.1603], ["Si", "1a", 0.8212, 0.8881, 0.4824], ["As", "1a", 0.3144, 0.3939, 0.889], ["As", "1a", 0.4284, 0.6604, 0.2974], ["As", "1a", 0.6249, 0.9789, 0.7437], ["As", "1a", 0.9144, 0.5305, 0.5597]], "relaxed_in": "r²SCAN", "starting_structure": "a calculated one from the Alexandria database"}, "values": {"r²SCAN_gap_without_the_coupling_eV": 0.56, "r²SCAN_gap_with_the_coupling_eV": 0.55, "valence_top_at": "near k = (0.34, −0.61, 0.22)", "conduction_bottom_at": "near k = (0.39, −0.1, 0.35)", "valence_spin_splitting_meV": 19, "conduction_spin_splitting_meV": 10}, "ground_state": {"method": "r²SCAN", "program": "dft", "energy_above_hull_meV_per_atom": 77, "magnetic_order": "none"}, "notes_on_the_results": {"notes": ["Without the coupling, neither edge is a threefold level that lies clear of the other bands, so no split-off energy is given.", "Spins at the valence edge: the band's two branches lie 19 meV apart, with their spins roughly along [1 −2 −3]. The edge is a valley away from the k-points at which time reversal makes them meet, so it has no linear coefficient. Of such points the band comes nearest to the edge at the zone-boundary point k = (0.5, −0.5, 0), 240 meV lower, near which its branches part by 2αk, with α of 0.12 eV Å roughly along [3 1 1], 0.05 roughly along [3 −1 −3], and next to nothing at right angles to both.", "Spins at the conduction edge: the band's two branches lie 9.8 meV apart. The edge is a valley away from the k-points at which time reversal makes them meet, so it has no linear coefficient. Of such points the band comes nearest to the edge at Γ, 69 meV higher, near which its branches part by 2αk, with α of 0.11 eV Å roughly along [1 3 3], 0.06 roughly along [3 2 −1], and next to nothing at right angles to both.", "The remaining notes are on the crystal's structure and ground state.", "At its size, the gap in r²SCAN is typically 20 to 40% too narrow, by our tests, and can be under half the real one."]}, "run_times": {"this_property": ["r²SCAN+SOC single point with band energies (12 atoms, 75 k-points, with a search for the band edges over many further k-points): 46 s on 16 vCPUs (AMD EPYC)."]}}